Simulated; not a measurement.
{"series": "Core levels of the products of the adsorption of the β-diketones on Si(111), with one H on each top Si atom", "what_changes": "the end groups", "about": "These values are gathered from the members' own records, and the series may have further members that aren't given here. A pair of members is compared in the methods that have both. The methods disagree on it if two put it in opposite orders, each by more than any stated margin, and it's otherwise too close to tell if one is within that margin. Signs are counted likewise. A percentage is null where the mean size is within the margin. Agreement between methods doesn't show that they're right.", "quantities": [{"quantity": "O 1s binding energy from the clean face's vacuum level, in eV", "methods_and_checks": ["Plane-wave PAW DFT in VASP 6.6.1, as the difference of total energies with and without a core hole, corrected on a surface for the hole's periodic images. Each functional takes the same structure, which r²SCAN+rVV10 in our DFT code relaxed, mostly from a learned potential's proposal. Each element's binding energies are tied to one measured line, so the functionals' agreement on their size shows little, and it's their changes between members that test them. The runs have a frozen core, and on our test molecules r²SCAN's 2p shifts of Al, Si, P and S were on average 6 to 7% larger than all-electron PySCF's, by up to 0.6 eV, and some metals' were off by as large a share or more. A small shift whose initial- and final-state parts nearly cancel can be off by a larger one. A member with unlike atoms of an element gives the sort that its note names. Unless the quantity names an element, that atom can be of another element from one member to the next, as the one that binds comes first. Outside metals each face has its own zero, its vacuum level, so a change of binding energy between faces includes that of their potentials, and spectra wouldn't show it as it stands. Members can differ in their site and coverage, and their own records have the known errors."], "members": [{"member": "Hacac", "note": "1s of O in C5H9O2, bonded to C, and to Si of the surface", "r²SCAN": 536.37, "HSE06": 536.32, "PBEsol": 536.46}, {"member": "Hhfac", "note": "1s of O in C5H3F6O2, bonded to C, and to Si of the surface; its sort is unchecked against measurements", "r²SCAN": 536.98, "HSE06": 536.95, "PBEsol": 537.01}], "agreement": {"margin": 0.1, "all methods": {"on_each_member's_sign": {"agree": 2, "disagree": 0}, "on_each_pair's_order": {"agree": 1, "disagree": 0}}, "HSE06 against r²SCAN": {"on_each_member's_sign": {"agree": 2, "disagree": 0}, "on_each_pair's_order": {"agree": 1, "disagree": 0}, "mean_difference": -0.04, "mean_absolute_difference_as_percent_of_the_mean_size": 0.0, "mean_absolute_difference_in_changes_between_members_as_percent_of_their_mean_size": 3.3}, "PBEsol against r²SCAN": {"on_each_member's_sign": {"agree": 2, "disagree": 0}, "on_each_pair's_order": {"agree": 1, "disagree": 0}, "mean_difference": 0.06, "mean_absolute_difference_as_percent_of_the_mean_size": 0.0, "mean_absolute_difference_in_changes_between_members_as_percent_of_their_mean_size": 9.8}}}, {"quantity": "shift of the named atom's line from the free molecule's, in eV", "methods_and_checks": ["Plane-wave PAW DFT in VASP 6.6.1, as the difference of total energies with and without a core hole, corrected on a surface for the hole's periodic images. Each functional takes the same structure, which r²SCAN+rVV10 in our DFT code relaxed, mostly from a learned potential's proposal. Each element's binding energies are tied to one measured line, so the functionals' agreement on their size shows little, and it's their changes between members that test them. The runs have a frozen core, and on our test molecules r²SCAN's 2p shifts of Al, Si, P and S were on average 6 to 7% larger than all-electron PySCF's, by up to 0.6 eV, and some metals' were off by as large a share or more. A small shift whose initial- and final-state parts nearly cancel can be off by a larger one. A member with unlike atoms of an element gives the sort that its note names. Unless the quantity names an element, that atom can be of another element from one member to the next, as the one that binds comes first. Outside metals each face has its own zero, its vacuum level, so a change of binding energy between faces includes that of their potentials, and spectra wouldn't show it as it stands. Members can differ in their site and coverage, and their own records have the known errors."], "members": [{"member": "Hacac", "note": "1s of O in C5H9O2, bonded to C, and to Si of the surface; counted from free Hacac's O bonded to C", "HSE06": -0.86, "PBEsol": -0.87}, {"member": "Hhfac", "note": "1s of O in C5H3F6O2, bonded to C, and to Si of the surface; counted from free Hhfac's O bonded to C; its sort is unchecked against measurements", "HSE06": -1.96, "PBEsol": -1.94}]}, {"quantity": "C 1s binding energy from the clean face's vacuum level, in eV", "methods_and_checks": ["Plane-wave PAW DFT in VASP 6.6.1, as the difference of total energies with and without a core hole, corrected on a surface for the hole's periodic images. Each functional takes the same structure, which r²SCAN+rVV10 in our DFT code relaxed, mostly from a learned potential's proposal. Each element's binding energies are tied to one measured line, so the functionals' agreement on their size shows little, and it's their changes between members that test them. The runs have a frozen core, and on our test molecules r²SCAN's 2p shifts of Al, Si, P and S were on average 6 to 7% larger than all-electron PySCF's, by up to 0.6 eV, and some metals' were off by as large a share or more. A small shift whose initial- and final-state parts nearly cancel can be off by a larger one. A member with unlike atoms of an element gives the sort that its note names. Unless the quantity names an element, that atom can be of another element from one member to the next, as the one that binds comes first. Outside metals each face has its own zero, its vacuum level, so a change of binding energy between faces includes that of their potentials, and spectra wouldn't show it as it stands. Members can differ in their site and coverage, and their own records have the known errors."], "members": [{"member": "Hacac", "note": "1s of C in C5H9O2, bonded to H, O and 2 C", "r²SCAN": 291.06, "HSE06": 291.12, "PBEsol": 291.04}, {"member": "Hhfac", "note": "1s of C in C5H3F6O2, bonded to H, O and 2 C; its sort is unchecked against measurements", "r²SCAN": 291.95, "HSE06": 292.06, "PBEsol": 291.86}], "agreement": {"margin": 0.1, "all methods": {"on_each_member's_sign": {"agree": 2, "disagree": 0}, "on_each_pair's_order": {"agree": 1, "disagree": 0}}, "HSE06 against r²SCAN": {"on_each_member's_sign": {"agree": 2, "disagree": 0}, "on_each_pair's_order": {"agree": 1, "disagree": 0}, "mean_difference": 0.085, "mean_absolute_difference_as_percent_of_the_mean_size": 0.0, "mean_absolute_difference_in_changes_between_members_as_percent_of_their_mean_size": 5.6}, "PBEsol against r²SCAN": {"on_each_member's_sign": {"agree": 2, "disagree": 0}, "on_each_pair's_order": {"agree": 1, "disagree": 0}, "mean_difference": -0.055, "mean_absolute_difference_as_percent_of_the_mean_size": 0.0, "mean_absolute_difference_in_changes_between_members_as_percent_of_their_mean_size": 7.9}}}, {"quantity": "shift from the substrate's own line, of a surface atom that the species has changed, in eV", "methods_and_checks": ["Plane-wave PAW DFT in VASP 6.6.1, as the difference of total energies with and without a core hole, corrected on a surface for the hole's periodic images. Each functional takes the same structure, which r²SCAN+rVV10 in our DFT code relaxed, mostly from a learned potential's proposal. Each element's binding energies are tied to one measured line, so the functionals' agreement on their size shows little, and it's their changes between members that test them. The runs have a frozen core, and on our test molecules r²SCAN's 2p shifts of Al, Si, P and S were on average 6 to 7% larger than all-electron PySCF's, by up to 0.6 eV, and some metals' were off by as large a share or more. A small shift whose initial- and final-state parts nearly cancel can be off by a larger one. A member with unlike atoms of an element gives the sort that its note names. Unless the quantity names an element, that atom can be of another element from one member to the next, as the one that binds comes first. Outside metals each face has its own zero, its vacuum level, so a change of binding energy between faces includes that of their potentials, and spectra wouldn't show it as it stands. Members can differ in their site and coverage, and their own records have the known errors."], "members": [{"member": "Hacac", "note": "2p3/2 of surface Si bonded to 3 Si, and to O of the species", "r²SCAN": 0.79, "HSE06": 0.8, "PBEsol": 0.71}, {"member": "Hhfac", "note": "2p3/2 of surface Si bonded to 3 Si, and to O of the species; its sort is unchecked against measurements", "r²SCAN": 0.95, "HSE06": 0.97}]}]}